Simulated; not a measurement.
{"material": "amorphous Er₀.₆Si₀.₄O₁.₇ on Si", "family": "amorphous insulators on silicon, germanium and other cubic channels", "design": {"channel": "Si", "host": "Er", "guest": "Si", "share": 0.4, "nitrogen": 0}, "what": "one cell of amorphous Er₀.₆Si₀.₄O₁.₇", "formula": "Er24O68Si16", "method": "Quenched from the melt with the learned potential PET-MAD, which also gave the vibrations, and relaxed with its cell in r²SCAN (our DFT code). The gap with vibrations is from one snapshot, so its difference from the gap at rest is noisy. A gap is at Γ. It passes over one filled level for every 20 anions, and up to as many empty ones that are spread over fewer than ten atoms. The optical permittivity is from r²SCAN in VASP.", "check_against_measurements": {"summary": "This method failed its check, against internal photoemission from one group on 12 channels and photoemission from seven groups on silicon. Between channels, a change in the insulator's conduction edge over the channel's valence edge was 0.68 eV off (root mean square), where 0.5 was allowed and predicting no change gives 0.70. A change of insulator was 0.69 eV off for electrons, against 0.64, and 0.87 for holes, against 0.92. Without silica, both were about twice as far off as predicting no change. Against internal photoemission, the conduction edges of insulators other than silica lay 0.5 eV too low on silicon, on average, and 0.5 eV too high on germanium. Barriers for holes were 0.7 eV too high on average, and Al₂O₃'s and HfO₂'s on silicon 0.9 to 2.3 eV too high. Nine of the alloy channels weren't compared, SiGe among them. The channel's gap, which the barrier for electrons subtracts, is unchecked, as are the density, the permittivity and the bonds.", "properties": {}}, "known_limit": "Where our DFT code holds a lanthanide's 4f shell in the core, it uses pslibrary's PAW files with an added f projector. That projector was set by agreement with VASP, so a repeat in VASP isn't wholly independent.", "caveats": ["The learned potential treated Er as Y. DFT has Er with its 4f shell in the core, so the edges leave out any 4f levels.", "By our own rule, a cell is partly crystallised if its cations' strongest Bragg peak is over half a perfect crystal's. Glassy ones have 0.15 to 0.4 of it, and some lie between.", "The hybrid's gaps of these glasses can miss those of real films by about 2 eV either way. Silica's is 9.9 eV against a measured 8.9 (Afanas'ev and Stesmans, 2000)."], "quench_ps": 13.8, "partly_crystallised": false, "density_g_cm3": 6.309, "optical_permittivity_zz": 3.13, "gap_ev": {"r2scan": 4.395, "hse06": 5.484, "dielectric_dependent_pbe0": 6.885, "dielectric_dependent_pbe0_with_vibrations": 6.269}, "cations": {"Er": {"anions_around": 6.75, "median_bond_angstrom": 2.289}, "Si": {"anions_around": 4.0, "median_bond_angstrom": 1.629}}, "largest_force_left_ev_angstrom": 0.05, "structure_from_learned_potential": {"lattice_angstrom": [[11.447, 0.0, 0.0], [0.0, 11.447, 0.0], [0.0, 0.0, 11.447]], "sites_fractional": [["Er", 0.7372, 0.5718, 0.9874], ["O", 0.6733, 0.6683, 0.1617], ["O", 0.0742, 0.1601, 0.7756], ["Er", 0.8307, 0.6541, 0.5284], ["Si", 0.2173, 0.1411, 0.1851], ["O", 0.6669, 0.3211, 0.2486], ["O", 0.1811, 0.9192, 0.8115], ["Si", 0.5919, 0.5885, 0.6949], ["O", 0.8046, 0.1481, 0.2164], ["O", 0.1241, 0.5622, 0.4993], ["O", 0.3491, 0.0312, 0.9432], ["O", 0.7677, 0.5037, 0.3961], ["O", 0.4326, 0.358, 0.0911], ["O", 0.8709, 0.2057, 0.9943], ["Si", 0.824, 0.9098, 0.5527], ["Er", 0.7465, 0.8271, 0.8088], ["Si", 0.3231, 0.7795, 0.4016], ["O", 0.3475, 0.585, 0.0875], ["Er", 0.7093, 0.2777, 0.0632], ["Er", 0.4211, 0.3041, 0.6236], ["O", 0.4932, 0.4971, 0.2469], ["Er", 0.3781, 0.2215, 0.9674], ["Er", 0.5418, 0.9755, 0.9496], ["Si", 0.6202, 0.3505, 0.8007], ["O", 0.8847, 0.4866, 0.6211], ["O", 0.2678, 0.6063, 0.8336], ["O", 0.2248, 0.2239, 0.592], ["Si", 0.4835, 0.0754, 0.5277], ["O", 0.6243, 0.7823, 0.9682], ["O", 0.4045, 0.1593, 0.4401], ["O", 0.7677, 0.876, 0.1478], ["O", 0.2839, 0.8072, 0.0049], ["Er", 0.7004, 0.1066, 0.7399], ["Er", 0.2338, 0.0604, 0.4755], ["O", 0.3601, 0.1425, 0.1961], ["Si", 0.6542, 0.7988, 0.1106], ["O", 0.5337, 0.9572, 0.4694], ["O", 0.086, 0.7077, 0.9377], ["O", 0.9658, 0.6548, 0.3654], ["Si", 0.7091, 0.1966, 0.3084], ["Er", 0.0369, 0.987, 0.7057], ["O", 0.1091, 0.5235, 0.2641], ["Er", 0.2668, 0.6031, 0.6374], ["Er", 0.477, 0.2976, 0.2962], ["Si", 0.4564, 0.4966, 0.1105], ["Si", 0.0727, 0.9247, 0.1458], ["O", 0.7446, 0.9977, 0.9099], ["Er", 0.146, 0.3687, 0.4763], ["O", 0.4038, 0.85, 0.8285], ["O", 0.8392, 0.0085, 0.6577], ["Si", 0.1626, 0.2519, 0.7205], ["Er", 0.6038, 0.6195, 0.3507], ["Er", 0.9514, 0.1282, 0.3782], ["O", 0.3786, 0.0218, 0.6122], ["Er", 0.7111, 0.3758, 0.5289], ["O", 0.2159, 0.7021, 0.3406], ["O", 0.0555, 0.0513, 0.5224], ["O", 0.641, 0.5867, 0.5633], ["O", 0.4704, 0.6607, 0.7096], ["O", 0.7745, 0.2195, 0.4311], ["O", 0.8223, 0.9752, 0.4259], ["O", 0.5879, 0.1268, 0.3057], ["O", 0.5535, 0.4513, 0.7211], ["O", 0.5131, 0.2585, 0.8124], ["O", 0.2994, 0.9152, 0.3644], ["O", 0.1617, 0.1613, 0.3173], ["O", 0.0699, 0.5687, 0.7481], ["O", 0.5691, 0.1508, 0.0156], ["O", 0.0766, 0.3617, 0.6645], ["O", 0.5714, 0.156, 0.6], ["Si", 0.1343, 0.5865, 0.8753], ["O", 0.5409, 0.882, 0.1392], ["O", 0.5931, 0.9499, 0.7583], ["Si", 0.9784, 0.4552, 0.7193], ["Si", 0.2896, 0.9068, 0.8983], ["O", 0.1721, 0.2293, 0.0831], ["O", 0.976, 0.9947, 0.2232], ["O", 0.0676, 0.7927, 0.1903], ["O", 0.0072, 0.913, 0.0134], ["O", 0.8586, 0.4381, 0.0962], ["O", 0.1873, 0.004, 0.1433], ["O", 0.7252, 0.8193, 0.6099], ["O", 0.6884, 0.6301, 0.7906], ["O", 0.2685, 0.2928, 0.804], ["O", 0.123, 0.5011, 0.986], ["O", 0.5332, 0.3627, 0.4709], ["Er", 0.9059, 0.4628, 0.2819], ["Er", 0.8787, 0.8287, 0.3055], ["O", 0.5429, 0.5485, 0.0097], ["O", 0.9431, 0.8463, 0.8041], ["O", 0.9356, 0.4144, 0.8437], ["O", 0.313, 0.7642, 0.5431], ["Er", 0.4236, 0.6834, 0.9263], ["O", 0.9367, 0.8222, 0.5437], ["Er", 0.849, 0.0329, 0.0622], ["Er", 0.0078, 0.3329, 0.9962], ["Si", 0.9752, 0.7958, 0.9301], ["Er", 0.1802, 0.652, 0.1198], ["O", 0.7403, 0.7424, 0.3852], ["O", 0.4503, 0.7441, 0.3557], ["O", 0.7206, 0.2987, 0.7155], ["O", 0.8595, 0.7241, 0.9656], ["Er", 0.4785, 0.8538, 0.6414], ["O", 0.9887, 0.3249, 0.3816], ["O", 0.6796, 0.3962, 0.9179], ["Si", 0.1032, 0.6181, 0.3718], ["Er", 0.4692, 0.9797, 0.2834], ["O", 0.3118, 0.4439, 0.5625]]}, "structure_after_r2scan": {"lattice_angstrom": [[11.437, -0.171, -0.317], [-0.171, 11.519, 0.103], [-0.317, 0.103, 11.103]], "sites_fractional": [["Er", 0.7266, 0.5764, 0.9946], ["O", 0.6638, 0.6711, 0.163], ["O", 0.071, 0.1498, 0.7536], ["Er", 0.8244, 0.6535, 0.5355], ["Si", 0.2174, 0.1495, 0.1846], ["O", 0.6706, 0.3134, 0.2525], ["O", 0.1808, 0.9181, 0.8104], ["Si", 0.5907, 0.5907, 0.6951], ["O", 0.7992, 0.14, 0.2236], ["O", 0.1308, 0.5544, 0.4994], ["O", 0.3575, 0.0308, 0.9464], ["O", 0.7607, 0.5072, 0.4001], ["O", 0.4212, 0.3576, 0.0886], ["O", 0.878, 0.2108, 0.0106], ["Si", 0.8153, 0.9094, 0.5492], ["Er", 0.7421, 0.8288, 0.8117], ["Si", 0.325, 0.7792, 0.3967], ["O", 0.347, 0.588, 0.0918], ["Er", 0.7211, 0.2795, 0.068], ["Er", 0.4243, 0.2995, 0.6129], ["O", 0.4999, 0.4907, 0.2476], ["Er", 0.3861, 0.2205, 0.9597], ["Er", 0.5473, 0.9804, 0.9446], ["Si", 0.6186, 0.3506, 0.8013], ["O", 0.8787, 0.4765, 0.618], ["O", 0.262, 0.6147, 0.832], ["O", 0.2249, 0.2232, 0.5841], ["Si", 0.4836, 0.0733, 0.5301], ["O", 0.6205, 0.787, 0.9657], ["O", 0.4041, 0.1628, 0.4433], ["O", 0.7771, 0.8738, 0.1509], ["O", 0.2893, 0.8081, 0.0115], ["Er", 0.7143, 0.1062, 0.7402], ["Er", 0.2346, 0.0601, 0.4724], ["O", 0.3609, 0.1468, 0.1943], ["Si", 0.6563, 0.8036, 0.1131], ["O", 0.5267, 0.9559, 0.471], ["O", 0.0841, 0.7146, 0.9367], ["O", 0.9659, 0.6545, 0.3721], ["Si", 0.7074, 0.1874, 0.3156], ["Er", 0.0354, 0.9772, 0.6974], ["O", 0.0964, 0.5244, 0.2599], ["Er", 0.2768, 0.5932, 0.6353], ["Er", 0.481, 0.2933, 0.2917], ["Si", 0.4513, 0.4946, 0.108], ["Si", 0.0734, 0.928, 0.1507], ["O", 0.7501, 0.9991, 0.9109], ["Er", 0.153, 0.3653, 0.4625], ["O", 0.4041, 0.8539, 0.8301], ["O", 0.8392, 0.0105, 0.6525], ["Si", 0.1614, 0.2477, 0.7132], ["Er", 0.6001, 0.6238, 0.3514], ["Er", 0.9488, 0.1283, 0.3797], ["O", 0.3785, 0.017, 0.6127], ["Er", 0.7154, 0.3694, 0.5285], ["O", 0.2182, 0.695, 0.3354], ["O", 0.059, 0.0382, 0.5124], ["O", 0.6318, 0.6003, 0.5592], ["O", 0.471, 0.6594, 0.718], ["O", 0.7775, 0.2131, 0.4434], ["O", 0.8156, 0.9751, 0.4182], ["O", 0.5821, 0.1223, 0.3102], ["O", 0.5576, 0.4518, 0.7133], ["O", 0.5047, 0.2642, 0.8072], ["O", 0.296, 0.9142, 0.3629], ["O", 0.1683, 0.1737, 0.3196], ["O", 0.0582, 0.5676, 0.746], ["O", 0.579, 0.155, 0.0099], ["O", 0.0835, 0.3626, 0.6519], ["O", 0.5764, 0.1523, 0.605], ["Si", 0.1293, 0.5948, 0.8739], ["O", 0.5504, 0.8919, 0.1383], ["O", 0.5965, 0.9533, 0.7554], ["Si", 0.9832, 0.4435, 0.7134], ["Si", 0.2928, 0.9079, 0.9008], ["O", 0.164, 0.2375, 0.0831], ["O", 0.982, 0.9957, 0.2312], ["O", 0.0703, 0.7955, 0.1938], ["O", 0.0027, 0.9177, 0.014], ["O", 0.852, 0.4447, 0.1006], ["O", 0.186, 0.0121, 0.1448], ["O", 0.7205, 0.8188, 0.611], ["O", 0.6932, 0.6319, 0.7936], ["O", 0.266, 0.286, 0.8075], ["O", 0.1205, 0.5123, 0.9913], ["O", 0.5373, 0.3579, 0.4698], ["Er", 0.8974, 0.4671, 0.2894], ["Er", 0.8885, 0.8298, 0.3168], ["O", 0.5336, 0.547, 0.0027], ["O", 0.9342, 0.8445, 0.8013], ["O", 0.9558, 0.3839, 0.8378], ["O", 0.3203, 0.7548, 0.5413], ["Er", 0.4205, 0.688, 0.9307], ["O", 0.929, 0.8246, 0.5423], ["Er", 0.8527, 0.0362, 0.0691], ["Er", 0.0117, 0.345, 0.0147], ["Si", 0.9707, 0.797, 0.9337], ["Er", 0.1844, 0.6596, 0.1218], ["O", 0.745, 0.7414, 0.3839], ["O", 0.4488, 0.7518, 0.344], ["O", 0.7189, 0.2973, 0.7234], ["O", 0.8573, 0.723, 0.9728], ["Er", 0.4743, 0.8532, 0.645], ["O", 0.9842, 0.3232, 0.376], ["O", 0.6775, 0.4001, 0.9239], ["Si", 0.1014, 0.6158, 0.3709], ["Er", 0.4637, 0.976, 0.2778], ["O", 0.3203, 0.4411, 0.5551]]}, "run_times": ["r²SCAN and HSE06 on the channel's crystal in our DFT code (8 atoms): 26 s on 16 vCPUs (Intel Xeon).", "melt, quench and vibrations of the glass with PET-MAD, 6 runs (108 atoms): 852 to 1,133 s each on 4 vCPUs (Intel Xeon).", "r²SCAN relaxation of the glass in our DFT code, 6 runs (108 atoms): 168 to 344 s each on 16 vCPUs (AMD EPYC).", "levels of the glass in our DFT code, once with HSE06 and twice with dielectric-dependent PBE0, 6 runs (108 atoms): 267 to 700 s each on 16 vCPUs (AMD EPYC, Intel Xeon).", "melt and quench of the insulator on the channel with PET-MAD, 10 runs (220 atoms): 887 to 1,510 s each on 16 vCPUs (AMD EPYC, Intel Xeon).", "r²SCAN relaxation of the stack in our DFT code, 10 runs (220 atoms): 114 to 367 s each on 16 vCPUs (AMD EPYC, Intel Xeon)."]}